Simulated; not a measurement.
{"formula": "Ba6RhN2Cl3", "space_group": "C2/m", "property": "band gap", "method": {"name": "HSE06, without phonons or spin–orbit coupling, but for the values that name the coupling", "program": "dft", "known_error": "In our tests on 13 compounds of Ru, Rh or Os without moments, to which it gave under 2.3 eV, HSE06's gap was always wider than the measured one, by 0.35 eV on average."}, "notes": ["HSE06's band edges were sought on its k-mesh, at points where the ground state's bands lie at or near their edges, and where its own levels pointed to a narrower gap. So a place that symmetry doesn't fix is usually taken from those bands, and is only rough.", "Coordinates of k are in the reciprocal axes of the conventional cell."], "values": {"band_gap_eV": 1.88, "gap_type": "indirect", "valence_top_at": "near k = (0.56, 0, 0.1)", "conduction_bottom_at": "zone-boundary point k = (0, 1, 0.5)", "least_direct_gap_eV": 1.94, "least_direct_gap_at": "zone-boundary point k = (0, 1, 0.5)", "band_gap_with_spin_orbit_eV": 1.87}, "structure": {"cell": {"a": 7.264, "b": 12.597, "c": 7.945, "beta": 107.89}, "sites": [["Ba", "4i", 0.2882, 0, 0.8014], ["Ba", "8j", 0.244, 0.1775, 0.1985], ["Rh", "2a", 0, 0, 0], ["N", "4g", 0, 0.3327, 0], ["Cl", "2d", 0, 0.5, 0.5], ["Cl", "4h", 0, 0.1629, 0.5]], "relaxed_in": "r²SCAN+rVV10", "starting_structure": "a calculated one from the Alexandria database"}, "ground_state": {"method": "r²SCAN+rVV10", "program": "dft", "energy_above_hull_meV_per_atom": 0, "band_gap_eV": 1.63, "magnetic_order": "none"}, "notes_on_the_results": {"notes": ["The gap with spin–orbit coupling is HSE06's, less the 0.01 eV that the coupling takes from the gap in r²SCAN on this structure."]}, "run_times": {"this_property": ["HSE06 single point with band energies (12 atoms, 30 k-points, bands at 7 k-points): 42 s on 16 vCPUs (Intel Xeon).", "r²SCAN single point, 2 runs (12 atoms): 10 s (30 k-points) and 23 s (108 k-points) on 4 vCPUs (Intel Xeon).", "r²SCAN single point with band energies, 2 runs (12 atoms, 30 k-points): 10 s (bands at 69 k-points) and 15 s (bands at 62 k-points) on 16 vCPUs (Intel Xeon).", "r²SCAN single point with band energies (12 atoms, 30 k-points, bands at 15 k-points): 17 s on 4 vCPUs (Intel Xeon).", "r²SCAN+SOC single point with band energies (12 atoms, 30 k-points, with a search for the band edges over many further k-points): 33 s on 16 vCPUs (Intel Xeon).", "Together these used 30 vCPU-minutes.", "Of these, the runs added for a study of the band edges with spin–orbit coupling (methods run: r²SCAN, r²SCAN+SOC) used 19 vCPU-minutes.", "A calculation may also rest on runs that weren't added for it."]}}